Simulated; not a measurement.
{"material": "amorphous Sb₃₉Ag₅Se₅₆", "nominal_atomic_percent": {"Ag": 5.0, "Sb": 39.0, "Se": 56.0}, "how_its_cells_were_made": "The learned potential PET-MAD-S 1.6 cooled 6 melts of about 100 atoms (starting temperature 1100 to 1200 K) at 8.3 to 9.3 K/ps, under 1 GPa and with its pressure corrected to DFT's, to 45% of their starting temperature, and then to 300 K in a few ps. VASP, in r²SCAN+rVV10 without spin, then relaxed each glass's atoms and volume at 0 K. The melts were cooled under a load, which was chosen to bring six trial glasses near their measured densities. So fast a quench leaves more disorder than a real glass has, and the composition may really crystallise or unmix.", "cell": "Number 5 of 6. One cell's values scatter about the glass's.", "atoms_in_the_cell": {"Ag": 5, "Sb": 39, "Se": 56}, "structure": {"method": "A learned potential's quench, last relaxed in r²SCAN+rVV10 by our DFT code.", "cubic_cell_side_angstrom": 14.283, "positions_angstrom": {"Ag": [[12.83, 2.61, 11.03], [4.85, 10.24, 7.42], [5.99, 5.89, 8.88], [2.56, 2.22, 12.35], [1.5, 9.69, 0.89]], "Sb": [[5.1, 6.2, 3.21], [7.14, 3.21, 1.4], [1.08, 7.25, 4.46], [9.5, 11.35, 6.48], [5.89, 3.41, 5.85], [2.58, 6.69, 13.4], [2.68, 13.69, 0.65], [14.18, 9.86, 7.05], [13.53, 13.98, 7.77], [8.02, 7.55, 6.53], [0.25, 0.72, 2.43], [7.34, 0.39, 8.28], [3.76, 10.56, 3.6], [6.83, 14.13, 2.68], [2.69, 13.07, 6.04], [11.68, 4.61, 3.0], [11.3, 11.79, 9.67], [9.83, 2.72, 6.35], [13.6, 3.47, 0.23], [2.28, 1.78, 9.41], [9.79, 13.74, 0.29], [11.24, 5.97, 10.07], [0.94, 1.92, 6.79], [3.47, 12.4, 11.05], [12.54, 5.65, 6.5], [9.43, 9.47, 9.95], [7.18, 6.72, 0.13], [0.45, 10.31, 11.41], [4.94, 8.84, 11.14], [7.0, 10.98, 14.07], [8.74, 3.37, 10.8], [3.17, 6.07, 7.46], [14.25, 6.33, 10.41], [11.7, 6.95, 14.14], [5.15, 4.01, 11.78], [12.16, 12.9, 4.6], [9.42, 9.01, 2.85], [9.14, 13.3, 10.91], [13.09, 9.89, 2.29]], "Se": [[1.2, 3.14, 1.98], [3.26, 6.45, 10.91], [6.69, 0.92, 5.79], [13.69, 4.28, 4.63], [7.83, 4.06, 7.48], [9.35, 11.55, 12.9], [5.13, 1.8, 2.33], [2.21, 8.84, 6.36], [1.07, 11.93, 13.99], [13.53, 8.78, 9.36], [4.43, 3.81, 8.2], [7.02, 2.15, 12.26], [0.75, 11.88, 8.42], [8.96, 1.56, 2.42], [4.59, 12.13, 1.63], [6.55, 8.41, 8.45], [0.66, 3.91, 12.32], [14.22, 0.6, 10.14], [4.07, 0.28, 12.93], [10.35, 8.36, 7.8], [0.69, 5.04, 8.27], [2.49, 5.14, 5.13], [5.02, 12.0, 5.49], [11.01, 4.21, 12.04], [12.65, 1.17, 4.3], [8.55, 11.32, 2.07], [11.1, 8.17, 11.49], [5.89, 11.52, 11.37], [2.74, 1.21, 5.04], [9.92, 0.8, 8.22], [2.5, 7.86, 2.43], [12.6, 11.72, 11.89], [9.6, 13.33, 4.81], [7.49, 12.06, 8.04], [11.56, 9.62, 4.4], [13.29, 0.91, 0.11], [11.19, 9.44, 0.55], [3.91, 8.96, 13.58], [7.38, 4.75, 3.51], [10.32, 5.6, 4.98], [7.17, 13.85, 0.06], [6.4, 8.24, 2.14], [7.85, 8.63, 12.9], [10.45, 0.76, 12.31], [7.86, 9.8, 5.11], [0.13, 8.31, 13.08], [3.9, 14.02, 8.98], [5.31, 7.19, 5.57], [3.25, 10.04, 9.53], [13.11, 6.59, 2.09], [11.76, 3.55, 7.88], [4.49, 4.68, 14.18], [7.31, 5.57, 11.22], [9.56, 5.88, 1.01], [1.51, 11.81, 3.94], [12.52, 12.44, 2.07]]}}, "density": {"method": "The volume that VASP's r²SCAN+rVV10 gave after the learned potential's quench.", "known_error": "It was about 4% under the measured density in 32 chalcogenide glasses and films.", "g_per_cm3": 5.53}, "thermal_conductivity": {"method": "Calculated by the harmonic theory of Allen and Feldman, in r²SCAN+rVV10 without spin, by our plane-wave PAW DFT code. That relaxed the cell's atoms again at its volume, to 0.003 eV/Å, and found its force constants by perturbation theory, at 420 eV and Γ. They were interpolated to 4×4×4 wavevectors, with the long-ranged forces of the Born charges. A mode's diffusivity sums its couplings to the others by the heat flux, and we gave that sum's delta function a Gaussian's standard deviation of 0.32 meV, which is four spacings of the lower half of the modes. The modes have Bose–Einstein statistics, and the structure is frozen at every temperature. Anharmonicity, the long free paths of sound waves, any electrons' heat and a film's interfaces are left out.", "known_error": "It usually reads low, and it failed its check on changes. For about 35 chalcogenide glasses and films at room temperature, it gave a median of about 0.75 of the measured value, and 0.6 to 1.15 for eight in ten. Most bulk selenides read about 0.7, as did Ge₂Sb₂Te₅, the best-measured film, while one laboratory's films and two Te-rich glasses mostly read high. It followed the changes among bulk Ge–Ga–Se glasses, but among like tellurides it did worse than assuming none. Other temperatures are unchecked, and many such glasses soften or crystallise below 600 K.", "cautions": ["Some of these results are doubtful; see the notes after them."], "at_300_k_w_per_m_k": 0.184, "along_x_y_and_z_at_300_k_w_per_m_k": [0.175, 0.194, 0.185], "by_temperature_w_per_m_k": {"100 K": 0.165, "150 K": 0.176, "200 K": 0.181, "250 K": 0.183, "300 K": 0.184, "400 K": 0.186, "500 K": 0.186, "600 K": 0.187}, "notes_on_the_results": {"cautions": ["In this cell, some interpolated modes away from Γ are imaginary, and are left out."]}}, "dielectric_response": {"method": "Perturbation theory in r²SCAN+rVV10 by our DFT code, on one shifted k-point, with the ions' part from the harmonic modes at Γ. One soft mode can dominate that part in a cell.", "known_error": "These weren't checked against measurements, and defect levels in a quenched cell's gap can inflate them. In 99 chalcogenide cells the electronic constant was a median 6% above that of a method in VASP, and the static one 9%. In this cell, the program warned that the k-points may be too few for this response.", "electronic_dielectric_constant": 12.7, "static_dielectric_constant": 32.9, "mean_born_charges_e": {"Ag": 1.09, "Sb": 3.1, "Se": -2.26}}, "run_times": ["r²SCAN+rVV10 relaxation, perturbation theory with a field and Allen–Feldman sums in our DFT code (100 atoms): 3,816 s on 16 vCPUs (AMD EPYC)."]}